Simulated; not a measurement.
{"material": "amorphous SiO₂/largely crystalline HfO₂ with an oxide layer of 50% Al and 50% Hg", "family": "dipole layers between amorphous silica and largely crystalline hafnia", "design": {"dopant": "Hg", "codopant": "Al", "share": 50}, "added_cations_1e14_per_cm2": {"Al": 3.63, "Hg": 3.63}, "method": "Learned potentials made this structure. NEP89 quenched the two films, and PET-MAD relaxed them, and then, with every mass set to 25 u, melted the middle of the stack at 5000 K, held it at 3200 K for 4.5 ps, cooled it to 1400 K in 9 ps and then to 100 K, and relaxed it. r²SCAN at 500 eV (PAW, Γ point, dipole correction) then relaxed it for up to 12 steps, towards 0.12 eV/Å. Atoms tagged 0 stayed where the potentials put them, and those tagged 2 moved as one body. The undoped stacks' and crystalline oxides' values were calculated beforehand in the DFT code, with the same PAW files. A threshold shift is the vacuum step of a blank, which is the same stack with a layer of HfO₂, less this stack's.", "check_against_measurements": "This method missed its check: for six elements, differences between mean shifts were 0.32 V off, where 0.25 was allowed and predicting no change gives 0.44. That supports a large change's direction, and not its size. The other quantities are unchecked. Measured with Al alone, in other stacks: +40 mV for each 10¹⁴/cm² (Suarez-Segovia et al., IEEE Electron Device Letters), and +0.12 V for 0.56 nm of its oxide (Zheng et al., IEEE Transactions on Electron Devices, 2022). No measured shift was compared for Hg.", "limits": "There is no silicon channel, gate metal or fixed charge, and the layer was put at the interface by hand. The potentials have no explicit long-range electrostatics. PET-MAD's energies favour large dipoles more than r²SCAN's do, so it probably exaggerates differences between layers. The slab's free faces can set its gap. The melt's height is fixed by an assumed volume for each oxide, which the added thickness mostly repeats.", "note": "This is one small glass. Its step scatters from glass to glass by 0.6 to 1.2 V, depending on the layer, so only the mean of many is a prediction. A state's shares are as the DFT code divides it among the atoms, and another division would give other shares.", "zero_of_the_shifts": "The blank only adds HfO₂ to HfO₂, which should shift nothing, yet its vacuum step lies 0.26 ± 0.05 V from that of the stack with no layer, for an unknown cause. So the zero of these shifts is unsure by about that much, and those from the blank were mostly more negative than the measured ones.", "threshold_shift_of_all_cells_V": {"mean": -0.323, "standard_error": 0.075, "cells": 103, "mean_from_the_stack_with_no_layer": -0.052}, "r2SCAN": {"vacuum_step_hafnia_less_silica_eV": -1.735, "slab_gap_eV": 1.976, "highest_filled_state_shares": {"O": 0.94, "Si": 0.04, "Hf": 0.0, "Hg": 0.01, "Al": 0.01}, "lowest_empty_state_shares": {"O": 0.48, "Si": 0.0, "Hf": 0.02, "Hg": 0.47, "Al": 0.02}, "threshold_shift_V": 0.242, "largest_force_left_eV_per_angstrom": 0.092, "dopants": {"Al": {"effective_coordination_number": 3.91, "oxygen_bond_angstrom": 1.759, "share_of_its_oxygens_on_Si": 0.43, "share_of_its_oxygens_on_Hf": 0.43}, "Hg": {"effective_coordination_number": 2.17, "oxygen_bond_angstrom": 2.051, "share_of_its_oxygens_on_Si": 0.29, "share_of_its_oxygens_on_Hf": 0.57}}, "Si_O_Si_bridges": 45, "oxygens_on_one_Si": 6, "O_O_bonds": 0}, "HSE06_on_that_structure": {"vacuum_step_hafnia_less_silica_eV": -1.748, "slab_gap_eV": 3.248}, "structure_from_the_learned_potentials": {"cell_angstrom": [10.5, 10.5, 29.0], "elements": "O Si Si O O Si Si O O Si O O Si O O O O O Si O O O O O O O O O Si O O Si O O O Si Si O O O Si O O O Si O O Si O O Si Si Si O Si O O O O Si O O Si Si Si O Si Si O O O O Hf Hf O Hf Hf O O O Hf Hf O O O O O O O O O O Hf O O O Hf Hf Hf O O O O O O Hf O Hf O O O O O O O O O Hf Hf Hf O O O Hf O O O Hf O O Hf Hf Hf O O Hf O O Hf O O Hf O Hf Hg O O O Hg O Al Hg Al O Al O O O Al O O Hg", "tags": "100010111110100100110000101010101110111100001000010111000110101000100110121112112212122212122221121221112221121211222221211111121211212222111122111111111111111111", "positions_angstrom": [[10.367, 0.301, 9.77], [2.773, 7.508, 6.181], [5.548, 6.995, 6.985], [3.584, 1.217, 7.926], [2.331, 1.442, 10.144], [3.217, 6.475, 8.691], [0.082, 4.27, 10.298], [1.44, 4.686, 11.112], [4.122, 10.249, 10.353], [4.556, 9.958, 11.884], [8.184, 2.528, 9.304], [2.497, 7.604, 7.78], [0.741, 1.535, 10.302], [8.548, 8.969, 6.023], [0.393, 4.509, 6.759], [1.393, 9.96, 12.264], [6.854, 7.806, 7.497], [10.115, 5.268, 9.122], [3.768, 1.121, 9.525], [4.331, 8.378, 12.176], [9.142, 8.653, 8.593], [6.147, 5.694, 6.223], [2.276, 0.732, 5.793], [8.913, 0.657, 7.56], [0.364, 2.885, 9.513], [10.33, 0.14, 5.416], [0.386, 1.795, 11.862], [8.212, 4.478, 7.467], [0.754, 0.737, 13.048], [4.796, 1.503, 5.643], [9.222, 4.067, 11.215], [2.027, 4.667, 6.713], [3.126, 6.986, 10.196], [8.564, 9.888, 11.903], [4.99, 2.107, 9.923], [0.05, 9.358, 9.014], [5.309, 3.677, 9.654], [1.695, 1.53, 14.116], [6.1, 10.312, 12.108], [1.903, 7.463, 12.39], [6.69, 4.342, 6.924], [7.545, 0.778, 5.3], [4.416, 7.71, 6.029], [2.776, 3.269, 6.303], [7.45, 0.336, 11.381], [5.593, 3.934, 8.066], [2.401, 5.958, 5.745], [9.656, 5.201, 7.575], [9.346, 6.672, 6.964], [7.635, 1.933, 11.768], [8.824, 0.057, 6.028], [3.032, 4.426, 11.506], [0.77, 8.476, 11.87], [0.66, 8.437, 10.22], [1.202, 10.078, 6.121], [2.55, 5.073, 8.201], [4.798, 6.534, 8.345], [10.051, 8.029, 12.79], [3.972, 4.415, 10.166], [6.364, 1.635, 6.056], [6.586, 4.095, 10.581], [6.475, 1.238, 7.639], [7.93, 3.187, 10.77], [3.366, 1.736, 6.41], [7.773, 1.135, 8.622], [0.888, 9.844, 7.711], [3.331, 7.154, 11.781], [8.456, 7.984, 7.289], [6.737, 3.186, 5.812], [3.228, 3.106, 12.341], [7.316, 0.134, 9.782], [1.851, 8.677, 5.527], [4.534, 3.064, 19.565], [4.565, 2.132, 23.275], [8.041, 9.477, 17.933], [8.055, 3.029, 19.586], [1.056, 8.32, 19.557], [2.814, 0.984, 23.699], [6.242, 1.986, 19.846], [6.078, 5.04, 16.096], [2.812, 10.05, 22.171], [6.317, 10.048, 22.17], [9.798, 7.205, 19.856], [4.564, 3.385, 21.693], [2.99, 5.262, 16.099], [6.317, 8.675, 23.64], [9.815, 8.674, 23.651], [8.075, 8.637, 21.688], [4.505, 1.611, 18.036], [2.812, 6.236, 23.7], [6.347, 9.731, 19.992], [4.565, 0.66, 21.884], [9.812, 4.794, 22.176], [8.064, 5.913, 21.88], [6.315, 0.983, 23.698], [1.139, 9.692, 18.114], [8.051, 8.288, 19.554], [4.564, 7.383, 23.272], [2.752, 5.752, 18.266], [1.056, 8.637, 21.688], [8.067, 3.387, 21.691], [9.778, 9.731, 19.998], [9.82, 4.08, 14.753], [2.812, 1.957, 19.9], [1.063, 0.664, 21.882], [2.811, 4.796, 22.178], [4.563, 5.91, 21.885], [1.084, 3.102, 19.564], [6.27, 4.512, 19.93], [6.316, 3.425, 23.646], [2.822, 4.526, 19.943], [8.066, 0.664, 21.879], [2.813, 9.741, 20.082], [4.481, 9.638, 18.089], [1.063, 3.385, 21.696], [2.81, 8.676, 23.639], [6.314, 6.235, 23.698], [8.066, 2.13, 23.273], [6.314, 4.797, 22.175], [6.344, 5.699, 18.267], [4.565, 8.635, 21.688], [3.673, 5.68, 12.361], [4.572, 6.767, 18.038], [6.222, 0.498, 18.382], [8.089, 6.801, 17.978], [9.825, 4.517, 20.073], [6.335, 7.198, 19.749], [8.066, 7.383, 23.271], [0.997, 6.881, 17.981], [9.81, 3.422, 23.649], [9.921, 0.518, 18.41], [2.811, 0.46, 18.493], [1.061, 7.384, 23.272], [2.79, 7.228, 19.741], [9.811, 6.231, 23.7], [9.814, 10.045, 22.173], [9.814, 0.98, 23.7], [1.062, 5.911, 21.884], [4.567, 8.269, 19.544], [8.045, 8.908, 14.777], [0.961, 4.414, 18.028], [9.808, 5.72, 18.478], [2.814, 3.425, 23.651], [1.063, 2.13, 23.278], [5.349, 0.279, 14.738], [4.49, 4.233, 17.891], [9.56, 0.334, 16.398], [9.982, 0.246, 13.878], [7.918, 4.658, 15.376], [4.198, 2.814, 15.023], [3.292, 2.102, 13.712], [9.833, 2.093, 15.438], [4.46, 4.181, 16.064], [6.591, 0.314, 16.276], [8.099, 9.845, 16.185], [9.869, 2.018, 19.839], [8.17, 4.328, 18.042], [3.983, 0.435, 13.159], [9.051, 9.278, 13.434], [1.136, 1.672, 18.028], [8.045, 1.51, 18.234], [1.197, 4.758, 15.336]]}, "structure_after_r2SCAN": {"cell_angstrom": [10.5, 10.5, 29.0], "elements": "O Si Si O O Si Si O O Si O O Si O O O O O Si O O O O O O O O O Si O O Si O O O Si Si O O O Si O O O Si O O Si O O Si Si Si O Si O O O O Si O O Si Si Si O Si Si O O O O Hf Hf O Hf Hf O O O Hf Hf O O O O O O O O O O Hf O O O Hf Hf Hf O O O O O O Hf O Hf O O O O O O O O O Hf Hf Hf O O O Hf O O O Hf O O Hf Hf Hf O O Hf O O Hf O O Hf O Hf Hg O O O Hg O Al Hg Al O Al O O O Al O O Hg", "tags": "100010111110100100110000101010101110111100001000010111000110101000100110121112112212122212122221121221112221121211222221211111121211212222111122111111111111111111", "positions_angstrom": [[10.347, 0.286, 9.781], [2.773, 7.508, 6.181], [5.548, 6.995, 6.985], [3.584, 1.217, 7.926], [2.316, 1.415, 10.209], [3.217, 6.475, 8.691], [0.075, 4.264, 10.299], [1.424, 4.664, 11.135], [4.078, 10.172, 10.266], [4.52, 9.883, 11.794], [8.197, 2.522, 9.3], [2.497, 7.604, 7.78], [0.713, 1.513, 10.34], [8.548, 8.969, 6.023], [0.393, 4.509, 6.759], [1.231, 9.939, 12.249], [6.854, 7.806, 7.497], [10.115, 5.268, 9.122], [3.733, 1.095, 9.522], [4.425, 8.29, 12.085], [9.142, 8.653, 8.593], [6.147, 5.694, 6.223], [2.276, 0.732, 5.793], [8.913, 0.657, 7.56], [0.371, 2.867, 9.54], [10.33, 0.14, 5.416], [0.251, 1.745, 11.885], [8.212, 4.478, 7.467], [0.546, 0.657, 13.069], [4.796, 1.503, 5.643], [9.214, 4.063, 11.21], [2.027, 4.667, 6.713], [3.094, 6.935, 10.201], [8.414, 9.759, 11.914], [4.968, 2.064, 9.926], [0.05, 9.358, 9.014], [5.296, 3.637, 9.655], [1.52, 1.434, 14.118], [5.992, 10.438, 12.069], [1.949, 7.527, 12.404], [6.69, 4.342, 6.924], [7.545, 0.778, 5.3], [4.416, 7.71, 6.029], [2.776, 3.269, 6.303], [7.406, 0.314, 11.378], [5.593, 3.934, 8.066], [2.401, 5.958, 5.745], [9.656, 5.201, 7.575], [9.346, 6.672, 6.964], [7.688, 1.894, 11.764], [8.824, 0.057, 6.028], [3.007, 4.377, 11.544], [0.74, 8.425, 11.837], [0.68, 8.41, 10.188], [1.202, 10.078, 6.121], [2.55, 5.073, 8.201], [4.798, 6.534, 8.345], [10.009, 7.899, 12.69], [3.955, 4.346, 10.207], [6.364, 1.635, 6.056], [6.572, 4.037, 10.593], [6.475, 1.238, 7.639], [7.936, 3.162, 10.771], [3.366, 1.736, 6.41], [7.773, 1.135, 8.622], [0.888, 9.844, 7.711], [3.34, 7.111, 11.773], [8.456, 7.984, 7.289], [6.737, 3.186, 5.812], [3.16, 3.076, 12.436], [7.312, 0.132, 9.776], [1.851, 8.677, 5.527], [4.078, 2.07, 19.663], [4.098, 1.09, 23.389], [7.61, 8.504, 17.922], [7.582, 2.021, 19.702], [0.584, 7.324, 19.674], [2.346, -0.058, 23.813], [5.762, 0.971, 19.941], [5.666, 4.418, 16.27], [2.344, 9.008, 22.285], [5.85, 9.006, 22.284], [9.328, 6.204, 19.986], [4.097, 2.343, 21.807], [2.564, 4.403, 16.26], [5.849, 7.634, 23.754], [9.347, 7.633, 23.765], [7.608, 7.595, 21.802], [4.023, 0.642, 18.121], [2.345, 5.195, 23.814], [5.915, 8.733, 20.072], [4.097, -0.381, 21.998], [9.345, 3.753, 22.29], [7.597, 4.871, 21.994], [5.848, -0.058, 23.812], [0.663, 8.706, 18.238], [7.602, 7.336, 19.621], [4.097, 6.341, 23.386], [2.286, 4.787, 18.414], [0.589, 7.595, 21.802], [7.599, 2.345, 21.805], [9.284, 8.723, 20.093], [9.344, 3.326, 14.984], [2.358, 0.947, 20.019], [0.596, -0.378, 21.996], [2.344, 3.754, 22.292], [4.096, 4.868, 21.999], [0.627, 2.096, 19.672], [5.811, 3.495, 20.076], [5.848, 2.383, 23.76], [2.371, 3.509, 20.043], [7.599, -0.378, 21.993], [2.347, 8.727, 20.19], [4.022, 8.656, 18.216], [0.596, 2.344, 21.81], [2.343, 7.634, 23.753], [5.847, 5.193, 23.812], [7.599, 1.089, 23.387], [5.847, 3.755, 22.289], [5.895, 4.745, 18.449], [4.098, 7.594, 21.802], [3.646, 5.643, 12.378], [4.104, 5.802, 18.199], [5.74, -0.486, 18.461], [7.65, 5.837, 18.098], [9.365, 3.495, 20.183], [5.894, 6.219, 19.888], [7.598, 6.341, 23.385], [0.534, 5.898, 18.117], [9.343, 2.381, 23.763], [9.464, -0.463, 18.515], [2.347, -0.528, 18.611], [0.594, 6.342, 23.386], [2.316, 6.231, 19.881], [9.344, 5.189, 23.814], [9.347, 9.003, 22.287], [9.347, -0.062, 23.814], [0.594, 4.87, 21.998], [4.103, 7.285, 19.668], [7.832, 8.484, 14.61], [0.504, 3.426, 18.137], [9.345, 4.73, 18.617], [2.347, 2.384, 23.765], [0.596, 1.088, 23.392], [4.994, -0.211, 14.746], [4.128, 3.289, 17.996], [9.138, -0.472, 16.486], [9.819, 0.041, 13.903], [7.479, 3.98, 15.553], [4.109, 2.235, 15.028], [3.148, 1.858, 13.632], [9.291, 1.386, 15.734], [4.118, 3.484, 16.203], [6.103, -0.591, 16.35], [7.67, 9.05, 16.2], [9.412, 1.006, 19.944], [7.687, 3.35, 18.172], [3.789, 0.217, 13.073], [8.914, 9.038, 13.389], [0.686, 0.693, 18.14], [7.576, 0.519, 18.356], [0.778, 3.874, 15.493]]}, "run_times": ["melt and quench of 2 cells with the learned potential PET-MAD, 64 runs (162 atoms): 2,296 to 6,358 s each on 4 vCPUs (AMD EPYC, Intel Xeon).", "r²SCAN relaxation, 126 runs (162 atoms): 115 to 1,462 s each on 16 vCPUs (AMD EPYC, Intel Xeon).", "HSE06 single point, 4 runs (162 atoms): 617 to 666 s each on 16 vCPUs (AMD EPYC)."]}